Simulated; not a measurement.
{"formula": "CaW2O6", "space_group": "P1", "property": "band gap and magnetic moments under pressure", "method": {"name": "r²SCAN+U (U = 3 eV on W), from cells of slightly less and more volume with the shape and atoms relaxed, at 0 K", "program": "dft", "known_error": "In our tests of r²SCAN on nine mostly stiff crystals without moments, the gap's dE/d ln V was on average 1.0 eV from the measured one and its dE/dP 7 meV per GPa, though a soft crystal's error per GPa can be many times that, and those tests say nothing of a magnet's slopes."}, "notes": ["The slopes leave out spin–orbit coupling, which can change them.", "The remaining notes are on the crystal's structure and ground state.", "The gap in r²SCAN+U may be too narrow, but a U on Mo or W can also open a gap in a crystal that is really a metal.", "The magnetic orders were compared without spin–orbit coupling, which is strong on W, and can change which is lowest.", "r²SCAN+U can choose the wrong magnetic order, or give one to a crystal that really has none."], "structure": {"cell": {"a": 5.414, "b": 5.491, "c": 7.646, "alpha": 89.91, "beta": 90.08, "gamma": 89.99}, "sites": [["Ca", "1a", 0, 0, 0], ["Ca", "1a", 0.4984, 0.4232, 0.4998], ["W", "1a", 0.4887, 0.9564, 0.7489], ["W", "1a", 0.4904, 0.9612, 0.2492], ["W", "1a", 0.9884, 0.4695, 0.2487], ["W", "1a", 0.9897, 0.4641, 0.7498], ["O", "1a", 0.0604, 0.4743, 0.4964], ["O", "1a", 0.2023, 0.7524, 0.2111], ["O", "1a", 0.2061, 0.7513, 0.7887], ["O", "1a", 0.2746, 0.235, 0.2205], ["O", "1a", 0.2762, 0.2298, 0.7813], ["O", "1a", 0.4307, 0.9766, 0.5033], ["O", "1a", 0.5643, 0.948, 0.997], ["O", "1a", 0.6924, 0.6824, 0.7098], ["O", "1a", 0.6962, 0.6838, 0.2901], ["O", "1a", 0.7664, 0.1808, 0.723], ["O", "1a", 0.7669, 0.1872, 0.2792], ["O", "1a", 0.9345, 0.4529, 0.0035]], "relaxed_in": "r²SCAN+U (U = 3 eV on W)", "starting_structure": "a calculated one from the Materials Project"}, "values": {"gap_slope_with_pressure_meV_per_GPa": -7.9, "gap_slope_with_log_volume_eV": 1.29, "least_direct_gap_slope_with_log_volume_eV": 1.36, "log_moment_slope_with_log_volume": 0.34, "hydrostatic_bulk_modulus_GPa": 163}, "ground_state": {"method": "r²SCAN+U", "program": "dft", "energy_above_hull_meV_per_atom": 101, "band_gap_eV": 0.41, "band_gap_with_spin_orbit_eV": 0.33, "magnetic_order": "antiferromagnetic"}, "notes_on_the_results": {"notes": ["With 2% less and more volume (steps of 0.02 in ln V), and the shape and atoms relaxed, in the same magnetic order, the pressure changes by +3.35 and −3.17 GPa, which is a bulk modulus of 163 GPa. Each 1% of volume changes a by 0.40%, b by 0.29% and c by 0.31%, and the angles too.", "The r²SCAN+U gap changes by −27 meV when squeezed and by +25 meV when stretched, so dE/d ln V is 1.29 eV and dE/dP is −7.9 meV per GPa.", "The least direct gap changes by −27 meV when squeezed and by +28 meV when stretched, so its dE/d ln V is 1.36 eV and its dE/dP is −8.4 meV per GPa.", "The integral of the spin density's size, which is 0.21 μB per atom, changes by −0.71% when squeezed and by +0.66% when stretched, so d ln m/d ln V is 0.34.", "The remaining notes are on the crystal's structure and ground state.", "The crystal's structure is within 0.1 Å of space group Pmn2_1."]}, "run_times": {"this_property": ["r²SCAN+U relaxation in a fixed cell, 11 runs (36 atoms, 100 k-points, spin-polarised): from 4.7 min (4 steps) to 13 min (7 steps) on 16 vCPUs (AMD EPYC), summing to 1.8 h.", "r²SCAN+U single point with band energies, 3 runs (36 atoms, 100 k-points, spin-polarised): from 2.1 min (bands at 54 k-points) to 3.5 min (bands at 81 k-points) on 16 vCPUs (AMD EPYC), summing to 8.3 min.", "Together these used 31 vCPU-hours."]}}